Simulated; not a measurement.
{"formula": "C5H5NO5S", "space_group": "P2_12_12_1", "property": "relaxed structure and formation energy", "method": {"name": "r²SCAN+rVV10", "program": "dft", "known_error": "On molecular and organic crystals with hydrogen in our tests, none with a Hubbard U, it put 14 formation energies 0.1 eV per atom below their measured enthalpies, and made volumes 5% too small, on average. Its competing phases and elements may have used any of our builds. Put on one zero, their energies agreed within 0.13 meV per atom in nine of ten, but about one magnetic run in fifty ended in another state."}, "notes": ["The hull is built from a list of measured and predicted phases of these elements, in the same method. Most of those were relaxed by a learned potential and then loosely by DFT, which in a few left the potential's cell as it was.", "The formation energy leaves out zero-point energy, which matters with so much hydrogen.", "The cohesive energy is relative to free atoms, and not to free molecules.", "An organic compound can lie far above the hull and still keep, since its bonds change only over high barriers.", "The groups are judged by their atoms' distances, and leave out bonds to metals.", "A label such as C1 counts that element's sites, in the structure's order.", "The formation energy is relative to graphite, H₂ molecules, O₂ molecules, N₂ molecules and orthorhombic S₈.", "Our list of phases has no other structure of this formula, so none was compared.", "In a crystal of molecules, the gap in r²SCAN+rVV10 was typically 35 to 45% narrower than by G₀W₀ in our tests."], "values": {"formation_energy_eV_per_atom": -0.458, "energy_above_hull_meV_per_atom": 353, "cohesive_energy_eV_per_atom": 4.71, "band_gap_eV": 4.94, "gap_is_direct": false, "least_direct_gap_eV": 5.05, "density_g_per_cm3": 1.91, "volume_Å3_per_atom": 9.77, "magnetic_order": "none", "covalent_groups_of_non_metals_per_formula_unit": {"C5H5NO5S": 1}, "dimensions_of_bonding": 0, "is_polar": false, "nearest_neighbours_Å": {"C–H": 1.08, "C–O": 1.2, "O–S": 1.43, "C–N": 1.47}, "neighbours": {"C1": "1 H at 1.09 Å, 1 O at 1.45 Å and 2 C at 1.51 and 1.52 Å", "C2 and C4": "1 H at 1.08 Å, 1 N at 1.47 to 1.48 Å and 2 C at 1.48 to 1.52 Å", "C3": "2 O at 1.20 and 1.35 Å (122° apart) and 1 C at 1.50 Å", "C5": "2 H at 1.09 Å (111° apart), 1 O at 1.46 Å and 1 C at 1.51 Å (O–C–C 107°)", "H1, H2, H3, H4 and H5": "1 C at 1.08 to 1.09 Å", "O1": "1 C at 1.46 Å and 1 S at 1.58 Å (C–O–S 116°)", "O2": "2 C at 1.35 and 1.45 Å (112° apart)", "O3 and O5": "1 S at 1.43 Å", "O4": "1 C at 1.20 Å", "N": "2 C at 1.47 and 1.48 Å (60° apart) and 1 S at 1.64 Å", "S": "3 O (2 at 1.43 and 1 at 1.58 Å) and 1 N at 1.64 Å"}, "lowest_mixture_of_other_formulas": [{"formula": "NH4HCO3", "space_group": "Pccn", "share_of_atoms": 0.588, "formation_energy_eV_per_atom": -0.965, "structure_is_from": "the Materials Project"}, {"formula": "CO2", "space_group": "Pa-3", "share_of_atoms": 0.176, "formation_energy_eV_per_atom": -1.384, "structure_is_from": "the Materials Project"}, {"formula": "C", "share_of_atoms": 0.176}, {"formula": "S", "share_of_atoms": 0.059}], "energy_above_that_mixture_meV_per_atom": 353}, "measured": ["Measured at an unlisted temperature: a = 6.465 Å, b = 6.493 Å and c = 17.064 Å (Journal of Organic Chemistry, 2012; COD 4027260). The relaxed volume is 7.2% smaller. In the measured cell, the relaxed fractional coordinates put every atom but H within 0.28 Å of its measured place, and every H within 0.38 Å. A measured place of H is often rough, above all where it was found with X-rays, which hardly see H and put it too near the atom that it is bonded to.", "Measured: volume 10.53 Å³/atom (293 K, diffraction)."], "structure": {"cell": {"a": 6.318, "b": 6.445, "c": 16.318}, "sites": [["C", "4a", 0.0989, 0.0772, 0.3229], ["C", "4a", 0.1269, 0.1186, 0.4139], ["C", "4a", 0.1605, 0.7581, 0.384], ["C", "4a", 0.1837, 0.9164, 0.451], ["C", "4a", 0.2251, 0.8367, 0.7704], ["H", "4a", 0.0535, 0.6326, 0.1988], ["H", "4a", 0.0354, 0.2375, 0.4443], ["H", "4a", 0.1488, 0.8706, 0.5133], ["H", "4a", 0.2066, 0.6701, 0.779], ["H", "4a", 0.2459, 0.8747, 0.7061], ["O", "4a", 0.0305, 0.9447, 0.7936], ["O", "4a", 0.1066, 0.8537, 0.3133], ["O", "4a", 0.1283, 0.1984, 0.61], ["O", "4a", 0.1728, 0.5725, 0.389], ["O", "4a", 0.187, 0.5772, 0.5984], ["N", "4a", 0.1576, 0.9163, 0.9443], ["S", "4a", 0.0506, 0.4061, 0.616]], "relaxed_in": "r²SCAN+rVV10", "before_relaxation": {"source": "a measured one from the Crystallography Open Database", "space_group": "P2_12_12_1", "cell": {"a": 6.465, "b": 6.493, "c": 17.064}, "sites": [["C", "4a", 0.1033, 0.1001, 0.3272], ["C", "4a", 0.1306, 0.1327, 0.4135], ["C", "4a", 0.141, 0.7766, 0.3797], ["C", "4a", 0.1724, 0.9285, 0.4465], ["C", "4a", 0.2177, 0.8249, 0.7782], ["H", "4a", 0.025, 0.6657, 0.1905], ["H", "4a", 0.0435, 0.2314, 0.4417], ["H", "4a", 0.1143, 0.8948, 0.498], ["H", "4a", 0.1925, 0.6799, 0.788], ["H", "4a", 0.248, 0.8426, 0.7229], ["O", "4a", 0.0374, 0.9461, 0.7999], ["O", "4a", 0.0928, 0.8804, 0.3136], ["O", "4a", 0.1289, 0.2177, 0.6069], ["O", "4a", 0.1427, 0.5968, 0.3821], ["O", "4a", 0.1667, 0.5906, 0.598], ["N", "4a", 0.1622, 0.9187, 0.9424], ["S", "4a", 0.042, 0.4185, 0.6141]]}}, "notes_on_the_results": {"notes": ["DFT reaches this structure both by itself and after a learned potential has taken the relaxation's first steps. No distortion of lower symmetry was looked for, except any that an order of spins or orbitals brings, so the crystal may be unstable against one.", "Its volume ends 7% smaller than in the measured structure from which it began. The calculation leaves out thermal and zero-point expansion.", "The strongest bonds, judged by their lengths, form separate C₅H₅O₅NS groups, and the shortest contact between those is H–O at 2.36 Å. Between atoms other than H it is C–O at 2.97 Å.", "No moments survive from a start with parallel spins.", "The band gap is indirect, from Γ to a point near k = (0.37, 0.5, 0). The least direct gap lies at a point near k = (0, 0.3, 0). Here k is in the reciprocal axes of the conventional cell."]}, "run_times": {"relaxation_and_ground_state": ["The learned potential PET-MAD, first guess at the structure, which DFT may not use (68 atoms): 45 s on 4 vCPUs (AMD EPYC).", "r²SCAN+rVV10 single point, 2 runs (68 atoms, 18 k-points, spin-polarised): 18 to 35 s each on 16 vCPUs.", "r²SCAN+rVV10 relaxation, 3 runs (68 atoms): from 20 s (60 k-points, 2 steps) to 2.0 min (18 k-points, 14 steps) on 16 vCPUs, summing to 2.7 min.", "r²SCAN+rVV10 single point with band energies, 2 runs (68 atoms, 18 k-points): 18 s (bands at 18 k-points) and 60 s (bands at 37 k-points) on 16 vCPUs.", "Together these used 81 vCPU-minutes."]}}